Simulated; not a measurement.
{"material": "amorphous Si₇₅B₂₅ oxide", "nominal_atomic_percent": {"B": 8.7, "O": 65.22, "Si": 26.09}, "how_its_cells_were_made": "The learned potential PET-MAD-S 1.6 cooled 6 melts of about 100 atoms (starting temperature 4200 to 4500 K) at 120 K/ps, with its pressure corrected to DFT's, to 45% of their starting temperature, and then to 300 K in a few ps. VASP, in r²SCAN+rVV10 without spin, then relaxed each glass's atoms and volume at 0 K. Springs kept the hot anions from pairing. So fast a quench leaves more disorder than a real glass has, and the composition may really crystallise or unmix.", "caution": "Some of these results are doubtful; see the notes after them.", "cell": "Number 4 of 6. One cell's values scatter about the glass's.", "atoms_in_the_cell": {"B": 8, "O": 64, "Si": 26}, "structure": {"method": "A learned potential's quench, last relaxed in r²SCAN+rVV10 by our DFT code.", "cubic_cell_side_angstrom": 11.53, "positions_angstrom": {"B": [[8.28, 1.91, 1.31], [9.23, 3.96, 5.24], [0.91, 2.04, 3.03], [7.11, 11.45, 0.07], [10.79, 9.84, 3.13], [4.88, 3.02, 4.36], [10.1, 9.96, 7.3], [4.4, 8.96, 3.76]], "O": [[11.09, 0.75, 0.72], [0.19, 10.13, 2.22], [5.59, 9.92, 9.1], [3.68, 10.36, 7.14], [10.2, 3.1, 4.85], [4.76, 2.53, 10.75], [11.5, 2.75, 2.34], [2.2, 8.28, 6.9], [9.62, 10.58, 3.41], [7.93, 6.03, 11.35], [1.71, 10.88, 0.27], [11.42, 1.13, 6.06], [7.56, 4.93, 2.19], [11.24, 10.62, 7.62], [3.39, 9.08, 4.67], [0.52, 3.61, 6.59], [6.05, 6.98, 5.35], [7.57, 2.3, 2.41], [1.65, 8.29, 11.35], [6.58, 1.26, 9.18], [6.11, 7.0, 1.56], [1.56, 5.87, 7.27], [1.53, 5.58, 11.2], [0.3, 3.15, 11.36], [9.59, 9.13, 8.25], [4.12, 2.44, 5.11], [9.52, 10.1, 6.08], [7.99, 0.75, 0.66], [8.04, 3.94, 4.56], [10.43, 5.26, 11.06], [5.68, 3.66, 3.56], [9.38, 4.83, 6.3], [5.68, 9.26, 4.16], [10.8, 8.76, 4.02], [11.35, 9.73, 10.26], [9.33, 2.68, 0.85], [5.18, 7.48, 7.77], [8.1, 3.18, 7.74], [5.65, 4.76, 0.38], [1.5, 10.55, 5.69], [6.78, 9.15, 6.71], [5.4, 3.01, 7.75], [3.72, 6.88, 0.36], [7.01, 5.57, 7.32], [4.0, 0.54, 9.3], [5.31, 8.9, 0.02], [2.76, 3.59, 7.91], [7.07, 8.16, 9.45], [4.5, 4.8, 9.43], [2.37, 10.01, 9.43], [1.49, 0.9, 2.49], [4.48, 5.23, 6.74], [9.74, 7.63, 10.34], [7.53, 10.24, 11.12], [6.85, 3.76, 9.85], [2.69, 7.06, 9.33], [0.25, 7.71, 8.62], [0.49, 4.35, 9.1], [1.84, 0.53, 7.84], [9.04, 5.5, 8.89], [1.21, 2.45, 4.29], [5.77, 0.23, 11.39], [8.12, 8.51, 4.55], [4.16, 8.54, 2.47]], "Si": [[1.39, 9.74, 10.7], [6.85, 5.69, 0.96], [8.4, 4.8, 7.59], [5.39, 4.01, 10.53], [0.75, 11.52, 6.77], [10.91, 2.35, 0.89], [7.28, 3.7, 3.17], [0.74, 11.43, 1.43], [6.17, 8.7, 8.15], [2.41, 6.92, 10.93], [0.1, 2.61, 5.44], [1.34, 4.35, 7.73], [5.24, 1.1, 10.13], [3.04, 11.12, 8.44], [4.79, 7.84, 1.13], [6.65, 8.5, 5.2], [1.7, 7.28, 8.04], [9.23, 6.1, 10.39], [4.25, 4.14, 7.93], [0.33, 4.62, 10.68], [6.79, 2.75, 8.57], [9.42, 9.45, 4.62], [6.39, 9.31, 10.43], [10.63, 8.57, 9.39], [5.68, 6.29, 6.77], [2.73, 9.55, 6.06]]}}, "density": {"method": "The volume that VASP's r²SCAN+rVV10 gave after the learned potential's quench.", "known_error": "It was 4% from the measured density (root mean square) in 45 oxide glasses and dense films.", "caution": "Some of these results are doubtful; see the notes after them.", "g_per_cm3": 1.99, "notes_on_the_results": {"caution": ["In this cell, 10% of the volume lies over 2.2 Å from any atom, where another cell of this glass has 4%. Such holes can put the density, the conductivity and the dielectric constants far under a dense film's."]}}, "thermal_conductivity": {"method": "Calculated by the harmonic theory of Allen and Feldman, in r²SCAN+rVV10 without spin, by our plane-wave PAW DFT code. That relaxed the cell's atoms again at its volume, to 0.003 eV/Å, and found its force constants by perturbation theory, at 500 eV and Γ. They were interpolated to 4×4×4 wavevectors, with the long-ranged forces of the Born charges. A mode's diffusivity sums its couplings to the others by the heat flux, and we gave that sum's delta function a Gaussian's standard deviation of 1.6 meV, which is four spacings of the lower half of the modes. The modes have Bose–Einstein statistics, and the structure is frozen at every temperature. Anharmonicity, the long free paths of sound waves, any electrons' heat and a film's interfaces are left out.", "known_error": "It usually reads low, and it failed its check on films. For about 55 bulk oxide glasses at room temperature, it gave a median 0.8 of the measured value, and 0.65 to 1.1 for eight in ten. About a quarter of those were measured as diffusivities, which we multiplied by our own heat capacities. For 19 oxide and nitride films the median was 0.8 too, but that range was 0.5 to 1.6, and it predicted the changes between one laboratory's films no better than assuming none. In–Zn and In–Ga–Zn oxides read 0.45 to 0.75, and no oxide of Hf or Zr could be checked. Other temperatures are nearly unchecked, and the cold values can be much lower still, as Si₃N₄'s was at 100 K.", "at_300_k_w_per_m_k": 0.703, "along_x_y_and_z_at_300_k_w_per_m_k": [0.669, 0.715, 0.727], "by_temperature_w_per_m_k": {"100 K": 0.355, "150 K": 0.488, "200 K": 0.582, "250 K": 0.651, "300 K": 0.703, "400 K": 0.777, "500 K": 0.824, "600 K": 0.855}}, "dielectric_response": {"method": "Perturbation theory in r²SCAN+rVV10 by our DFT code, on a shifted 2×2×2 mesh, with the ions' part from the harmonic modes at Γ. One soft mode can dominate that part in a cell.", "known_error": "These weren't themselves checked against measurements. In 356 oxide cells both constants were a median 2% above those of a method in VASP, whose static constant erred by about 25% against measured oxides. That one was 1.6 to 1.8 times too high for five of nine films with much La or Zr, and only 0.4 to 0.6 of the four highest measured constants, those of Nb₂O₅, SrTa₂O₆, LaLuO₃ and a bismuth borate.", "electronic_dielectric_constant": 2.04, "static_dielectric_constant": 3.41, "mean_born_charges_e": {"B": 2.09, "O": -1.53, "Si": 3.13}}, "notes_on_the_results": {"caution": ["In this cell, as last relaxed in r²SCAN+rVV10 by our DFT code, boron has only two neighbours within 2 Å at 1 of 8 sites. The learned potential's fast quench often leaves such atoms, which a real glass needn't have. In r²SCAN+rVV10, cells with them typically have a harmonic mode at 1,800 to 2,100 cm⁻¹, which cells without them lack."]}, "run_times": ["r²SCAN+rVV10 relaxation, perturbation theory with a field and Allen–Feldman sums in our DFT code (98 atoms): 473 s on 16 vCPUs (AMD EPYC)."]}